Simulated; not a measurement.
{"material": "amorphous SiO₂/largely crystalline HfO₂ with an oxide layer of 75% Al and 25% Lu", "family": "dipole layers between amorphous silica and largely crystalline hafnia", "design": {"dopant": "Al", "codopant": "Lu", "share": 25}, "added_cations_1e14_per_cm2": {"Al": 5.44, "Lu": 1.81}, "method": "Learned potentials made this structure. NEP89 quenched the two films, and PET-MAD relaxed them, and then, with every mass set to 25 u, melted the middle of the stack at 5000 K, held it at 3200 K for 4.5 ps, cooled it to 1400 K in 9 ps and then to 100 K, and relaxed it. r²SCAN at 500 eV (PAW, Γ point, dipole correction) then relaxed it for up to 12 steps, towards 0.12 eV/Å. Atoms tagged 0 stayed where the potentials put them, and those tagged 2 moved as one body. The undoped stacks' and crystalline oxides' values were calculated beforehand in the DFT code, with the same PAW files. A threshold shift is the vacuum step of a blank, which is the same stack with a layer of HfO₂, less this stack's.", "check_against_measurements": "This method missed its check: for six elements, differences between mean shifts were 0.32 V off, where 0.25 was allowed and predicting no change gives 0.44. That supports a large change's direction, and not its size. The other quantities are unchecked. Measured with Al alone, in other stacks: +40 mV for each 10¹⁴/cm² (Suarez-Segovia et al., IEEE Electron Device Letters), and +0.12 V for 0.56 nm of its oxide (Zheng et al., IEEE Transactions on Electron Devices, 2022). No measured shift was compared for Lu.", "limits": "There is no silicon channel, gate metal or fixed charge, and the layer was put at the interface by hand. The potentials have no explicit long-range electrostatics. PET-MAD's energies favour large dipoles more than r²SCAN's do, so it probably exaggerates differences between layers. The slab's free faces can set its gap. The melt's height is fixed by an assumed volume for each oxide, which the added thickness mostly repeats.", "note": "This is one small glass. Its step scatters from glass to glass by 0.6 to 1.2 V, depending on the layer, so only the mean of many is a prediction. A state's shares are as the DFT code divides it among the atoms, and another division would give other shares.", "zero_of_the_shifts": "The blank only adds HfO₂ to HfO₂, which should shift nothing, yet its vacuum step lies 0.26 ± 0.05 V from that of the stack with no layer, for an unknown cause. So the zero of these shifts is unsure by about that much, and those from the blank were mostly more negative than the measured ones. This layer's mean shift is negative from the blank and positive from the stack with no layer, so the calculation doesn't show which way it moves a threshold.", "threshold_shift_of_all_cells_V": {"mean": -0.041, "standard_error": 0.077, "cells": 127, "mean_from_the_stack_with_no_layer": 0.223}, "r2SCAN": {"vacuum_step_hafnia_less_silica_eV": -3.544, "slab_gap_eV": 2.621, "highest_filled_state_shares": {"O": 0.96, "Si": 0.03, "Hf": 0.0, "Lu": 0.0, "Al": 0.01}, "lowest_empty_state_shares": {"O": 0.39, "Si": 0.0, "Hf": 0.61, "Lu": 0.0, "Al": 0.0}, "threshold_shift_V": 1.96, "largest_force_left_eV_per_angstrom": 0.079, "dopants": {"Al": {"effective_coordination_number": 3.88, "oxygen_bond_angstrom": 1.762, "share_of_its_oxygens_on_Si": 0.48, "share_of_its_oxygens_on_Hf": 0.48}, "Lu": {"effective_coordination_number": 4.69, "oxygen_bond_angstrom": 2.16, "share_of_its_oxygens_on_Si": 0.55, "share_of_its_oxygens_on_Hf": 0.36}}, "Si_O_Si_bridges": 41, "oxygens_on_one_Si": 14, "O_O_bonds": 0}, "structure_from_the_learned_potentials": {"cell_angstrom": [10.5, 10.5, 29.0], "elements": "O O Si O O O O Si O O O Si O O O Si O Si Si O O O O O O O Si O Si Si O O O Si O O Si O Si O Si O O O O Si O O Si O Si O O O O Si O O Si O O Si Si O O Si Si O Si Si O O O Hf O Hf O Hf Hf Hf Hf Hf O O O O O Hf O O O O O O O Hf O Hf O Hf O Hf O O Hf O Hf O Hf O O O Hf O O O O Hf O O O O O Hf O Hf Hf O O O Hf O Hf O O O O Hf O Hf O O O O Lu O O Al O O O O Al O Al O O O O Al Al O Al Lu", "tags": "01110110011110011111010011011001010100000110011000001100011110110000110111122212122222121112121122212221112212111122212212121121121111112222212111111111111111111111", "positions_angstrom": [[8.967, 6.445, 8.398], [10.232, 10.059, 13.099], [0.175, 5.892, 14.348], [4.308, 5.294, 12.47], [9.405, 0.626, 8.284], [8.572, 6.768, 12.49], [9.256, 5.005, 10.519], [9.169, 3.607, 6.529], [5.308, 5.463, 5.571], [2.878, 3.547, 13.626], [7.408, 9.256, 11.948], [7.399, 7.659, 11.814], [4.98, 6.604, 10.087], [7.286, 8.563, 8.162], [1.901, 3.538, 7.811], [0.84, 0.267, 12.171], [8.656, 0.656, 10.724], [2.039, 4.327, 9.239], [9.709, 10.47, 9.735], [2.816, 9.398, 9.857], [4.008, 9.13, 7.651], [3.645, 4.671, 9.292], [6.119, 5.39, 8.003], [0.86, 5.498, 9.072], [4.613, 10.023, 11.541], [7.718, 0.792, 13.315], [3.455, 10.267, 8.646], [8.249, 4.101, 12.659], [3.232, 9.199, 11.413], [6.698, 5.622, 6.451], [3.082, 10.198, 5.489], [0.577, 0.233, 10.543], [2.336, 0.606, 7.823], [7.892, 10.32, 14.591], [7.866, 4.524, 6.104], [1.158, 1.74, 12.676], [9.377, 0.523, 6.658], [7.292, 7.122, 6.096], [1.704, 3.716, 6.209], [3.676, 7.601, 5.356], [1.979, 0.696, 6.228], [2.14, 9.802, 12.412], [5.99, 7.177, 12.424], [3.804, 6.419, 7.535], [4.608, 0.813, 9.169], [4.266, 4.387, 13.813], [6.328, 1.294, 11.177], [8.884, 2.026, 6.205], [8.414, 7.812, 9.073], [9.402, 3.874, 8.114], [4.685, 5.792, 8.726], [0.396, 0.261, 6.08], [1.701, 3.587, 10.603], [1.12, 5.1, 15.327], [2.661, 4.949, 5.646], [9.754, 5.168, 9.019], [0.123, 4.007, 5.847], [0.136, 5.254, 12.838], [7.498, 0.368, 11.768], [4.052, 5.134, 15.338], [7.518, 7.286, 10.279], [7.172, 8.71, 6.528], [9.188, 5.244, 12.094], [3.796, 2.051, 11.435], [8.358, 9.813, 6.159], [4.127, 9.036, 6.034], [3.829, 6.07, 5.952], [2.122, 2.226, 5.652], [4.66, 6.65, 11.677], [4.793, 0.999, 10.822], [5.762, 9.239, 5.862], [9.553, 8.852, 9.539], [8.479, 8.735, 14.608], [4.977, 0.489, 16.301], [0.465, 1.857, 19.568], [3.8, 9.461, 22.11], [0.298, 5.58, 23.59], [2.047, 1.625, 23.213], [3.721, 8.473, 18.263], [7.295, 4.217, 22.12], [5.465, 5.725, 19.475], [2.048, 6.877, 23.218], [9.038, 5.628, 21.638], [7.3, 8.025, 23.644], [9.036, 0.377, 21.627], [0.298, 8.023, 23.64], [3.778, 9.7, 19.95], [0.297, 4.214, 22.115], [7.291, 9.769, 19.972], [0.3, 9.778, 19.912], [6.422, 10.239, 15.266], [5.551, 8.347, 21.829], [7.237, 1.821, 19.707], [2.047, 5.626, 21.634], [1.997, 7.409, 18.068], [0.298, 8.724, 18.087], [7.295, 2.772, 23.642], [7.297, 9.463, 22.11], [9.044, 3.101, 21.826], [8.908, 5.841, 19.579], [9.047, 8.347, 21.826], [0.296, 9.462, 22.111], [7.292, 0.33, 23.584], [0.313, 4.68, 19.993], [7.211, 8.522, 18.25], [8.995, 4.518, 18.089], [9.043, 1.626, 23.212], [5.546, 3.1, 21.828], [2.145, 0.738, 19.663], [5.549, 5.629, 21.636], [3.783, 1.757, 19.503], [10.234, 7.196, 19.197], [7.236, 3.205, 18.09], [7.192, 7.026, 19.566], [3.799, 0.327, 23.583], [2.049, 3.098, 21.823], [0.298, 2.77, 23.635], [8.991, 0.597, 19.546], [5.545, 0.378, 21.624], [3.798, 8.022, 23.64], [7.166, 4.463, 19.938], [2.048, 8.348, 21.826], [5.538, 9.817, 18.012], [5.549, 6.876, 23.223], [5.826, 4.711, 17.668], [0.187, 3.401, 18.305], [5.546, 1.623, 23.213], [8.37, 7.482, 17.061], [3.817, 4.559, 19.976], [0.29, 0.33, 23.583], [5.51, 0.762, 19.54], [0.686, 9.478, 15.987], [2.19, 5.714, 19.443], [8.955, 9.71, 18.085], [3.715, 9.334, 16.288], [5.748, 1.811, 17.605], [7.294, 5.58, 23.6], [9.046, 6.878, 23.222], [3.794, 2.77, 23.642], [3.798, 4.214, 22.117], [2.045, 0.375, 21.63], [1.95, 4.332, 17.96], [3.798, 5.58, 23.592], [3.864, 7.003, 19.682], [7.385, 4.259, 14.446], [7.885, 3.032, 16.084], [9.133, 5.748, 14.946], [10.344, 9.007, 14.451], [0.496, 7.452, 14.292], [0.429, 2.564, 16.431], [9.029, 0.494, 15.484], [3.109, 1.302, 15.918], [8.127, 7.099, 15.376], [3.425, 7.664, 11.85], [5.338, 5.86, 16.348], [2.017, 10.081, 18.012], [5.304, 7.219, 17.582], [5.517, 3.448, 14.073], [6.614, 6.208, 15.231], [2.213, 10.299, 16.213], [9.283, 1.981, 16.221], [9.012, 1.943, 18.002], [2.351, 2.816, 12.016], [2.281, 3.545, 15.754]]}, "structure_after_r2SCAN": {"cell_angstrom": [10.5, 10.5, 29.0], "elements": "O O Si O O O O Si O O O Si O O O Si O Si Si O O O O O O O Si O Si Si O O O Si O O Si O Si O Si O O O O Si O O Si O Si O O O O Si O O Si O O Si Si O O Si Si O Si Si O O O Hf O Hf O Hf Hf Hf Hf Hf O O O O O Hf O O O O O O O Hf O Hf O Hf O Hf O O Hf O Hf O Hf O O O Hf O O O O Hf O O O O O Hf O Hf Hf O O O Hf O Hf O O O O Hf O Hf O O O O Lu O O Al O O O O Al O Al O O O O Al Al O Al Lu", "tags": "01110110011110011111010011011001010100000110011000001100011110110000110111122212122222121112121122212221112212111122212212121121121111112222212111111111111111111111", "positions_angstrom": [[8.967, 6.445, 8.398], [10.181, 10.135, 13.133], [0.004, 5.988, 14.4], [4.246, 5.356, 12.506], [9.405, 0.626, 8.284], [8.482, 6.765, 12.491], [9.265, 5.002, 10.534], [9.169, 3.607, 6.529], [5.308, 5.463, 5.571], [2.75, 3.624, 13.639], [7.385, 9.272, 11.93], [7.344, 7.678, 11.784], [4.933, 6.626, 10.09], [7.286, 8.563, 8.162], [1.901, 3.538, 7.811], [0.802, 0.305, 12.186], [8.634, 0.676, 10.735], [2.039, 4.33, 9.229], [9.687, 10.483, 9.738], [2.782, 9.431, 9.865], [4.008, 9.13, 7.651], [3.646, 4.668, 9.297], [6.119, 5.39, 8.003], [0.86, 5.498, 9.072], [4.572, 10.046, 11.559], [7.601, 0.81, 13.322], [3.455, 10.267, 8.646], [8.203, 4.105, 12.699], [3.182, 9.237, 11.42], [6.698, 5.622, 6.451], [3.082, 10.198, 5.489], [0.546, 0.258, 10.565], [2.336, 0.606, 7.823], [7.718, 10.393, 14.628], [7.866, 4.524, 6.104], [1.116, 1.78, 12.693], [9.377, 0.523, 6.658], [7.292, 7.122, 6.096], [1.704, 3.716, 6.209], [3.676, 7.601, 5.356], [1.979, 0.696, 6.228], [2.101, 9.843, 12.436], [5.931, 7.229, 12.414], [3.804, 6.419, 7.535], [4.608, 0.813, 9.169], [4.127, 4.471, 13.848], [6.295, 1.312, 11.163], [8.884, 2.026, 6.205], [8.414, 7.812, 9.073], [9.402, 3.874, 8.114], [4.685, 5.792, 8.726], [0.396, 0.261, 6.08], [1.686, 3.602, 10.601], [0.889, 5.179, 15.431], [2.661, 4.949, 5.646], [9.754, 5.168, 9.019], [0.123, 4.007, 5.847], [0.034, 5.31, 12.916], [7.457, 0.385, 11.757], [3.85, 5.212, 15.371], [7.487, 7.28, 10.262], [7.172, 8.71, 6.528], [9.125, 5.254, 12.097], [3.767, 2.056, 11.47], [8.358, 9.813, 6.159], [4.127, 9.036, 6.034], [3.829, 6.07, 5.952], [2.122, 2.226, 5.652], [4.6, 6.694, 11.67], [4.76, 1.015, 10.818], [5.762, 9.239, 5.862], [9.531, 8.86, 9.579], [8.334, 8.823, 14.618], [4.765, 0.55, 16.314], [0.232, 2.036, 19.626], [3.529, 9.636, 22.175], [0.027, 5.755, 23.654], [1.776, 1.8, 23.278], [3.45, 8.59, 18.336], [7.024, 4.392, 22.185], [5.218, 5.854, 19.508], [1.777, 7.052, 23.283], [8.767, 5.802, 21.703], [7.029, 8.2, 23.709], [8.765, 0.552, 21.691], [0.027, 8.198, 23.705], [3.506, 9.844, 20.018], [0.026, 4.389, 22.18], [7.019, 9.922, 20.045], [0.046, 9.948, 19.981], [6.247, 10.299, 15.32], [5.28, 8.522, 21.894], [6.982, 1.971, 19.745], [1.776, 5.801, 21.699], [1.695, 7.556, 18.23], [0.016, 8.884, 18.136], [7.024, 2.947, 23.707], [7.026, 9.638, 22.175], [8.773, 3.276, 21.891], [8.636, 5.968, 19.632], [8.776, 8.522, 21.891], [0.026, 9.637, 22.176], [7.021, 0.505, 23.649], [0.051, 4.856, 20.049], [6.964, 8.666, 18.312], [8.747, 4.657, 18.14], [8.772, 1.801, 23.277], [5.275, 3.275, 21.893], [1.889, 0.883, 19.713], [5.278, 5.804, 21.701], [3.536, 1.885, 19.536], [9.844, 7.406, 19.242], [6.989, 3.325, 18.098], [6.914, 7.161, 19.61], [3.528, 0.502, 23.648], [1.778, 3.272, 21.888], [0.027, 2.945, 23.7], [8.741, 0.764, 19.603], [5.274, 0.552, 21.689], [3.527, 8.197, 23.705], [6.907, 4.603, 20.005], [1.777, 8.522, 21.891], [5.277, 9.922, 18.07], [5.278, 7.051, 23.287], [5.594, 4.825, 17.714], [-0.047, 3.562, 18.334], [5.274, 1.798, 23.278], [8.094, 7.676, 17.079], [3.567, 4.693, 20.052], [0.018, 0.505, 23.648], [5.264, 0.895, 19.574], [0.454, 9.557, 16.046], [1.947, 5.84, 19.511], [8.686, 9.884, 18.167], [3.466, 9.421, 16.362], [5.526, 1.894, 17.622], [7.023, 5.755, 23.665], [8.775, 7.052, 23.287], [3.523, 2.944, 23.707], [3.527, 4.389, 22.182], [1.774, 0.55, 21.695], [1.722, 4.482, 18.03], [3.526, 5.754, 23.657], [3.628, 7.136, 19.758], [7.257, 4.399, 14.437], [7.688, 3.171, 16.123], [8.95, 5.896, 14.995], [10.202, 9.067, 14.457], [0.39, 7.531, 14.335], [0.222, 2.664, 16.501], [8.8, 0.598, 15.563], [2.898, 1.384, 15.956], [7.912, 7.226, 15.409], [3.363, 7.699, 11.86], [5.116, 5.967, 16.375], [1.752, 10.234, 18.06], [5.009, 7.299, 17.636], [5.382, 3.55, 14.161], [6.407, 6.329, 15.283], [1.978, 10.398, 16.26], [9.07, 2.092, 16.27], [8.783, 2.084, 18.053], [2.312, 2.832, 12.009], [2.095, 3.632, 15.753]]}, "run_times": ["melt and quench of 2 cells with the learned potential PET-MAD, 64 runs (164 atoms): 2,126 to 6,002 s each on 4 vCPUs (AMD EPYC, Intel Xeon).", "r²SCAN relaxation, 128 runs (164 atoms): 113 to 1,000 s each on 16 vCPUs (AMD EPYC, Intel Xeon).", "HSE06 single point, 4 runs (164 atoms): 379 to 558 s each on 16 vCPUs (AMD EPYC)."]}